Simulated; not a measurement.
{"formula": "CsRb3Bi2O5", "space_group": "Cm", "property": "refractive index and optical absorption", "method": {"name": "r²SCAN by independent particles, moved to HSE06's gap, without excitons, local fields, phonons or spin–orbit coupling", "program": "dft", "known_error": "In our tests on 54 crystals with direct gaps over 1.2 eV, it missed the refractive index measured below the gap by 3% on average, while Abbe numbers were about a quarter too high, and absorption near the edge was often only half the measured."}, "notes": ["If p, d or f levels of Bi form a band edge, spin–orbit coupling mixes them, which can brighten a weak or forbidden transition, though not one that parity forbids, and can shrink the spread between polarisations.", "Coordinates of k are in the reciprocal axes of the conventional cell.", "The remaining notes are on the crystal's structure and ground state.", "With spin–orbit coupling a gap in r²SCAN is usually too narrow, so it needn't be nearer the real one than the gap without."], "caution": "Some of these results are doubtful; see the notes after them.", "values": {"refractive_index_at_long_wavelengths": 1.82, "electronic_permittivity": 3.31, "refractive_index_at_589_nm": 1.88, "refractive_index_at_589_nm_by_polarisation": {"at 5° from a": 1.83, "nearly perpendicular to the ab plane": 1.89, "along b": 1.91}, "birefringence_at_long_wavelengths": 0.073, "birefringence_at_589_nm": 0.084, "abbe_number": 20, "onset_of_direct_absorption_at_1_per_μm_eV": 4.03, "onset_above_band_gap_eV": 0.02, "onset_of_direct_absorption_at_10_per_μm_eV": 4.18, "direct_absorption_at_589_nm_per_μm": 0, "efficiency_of_an_ideal_solar_cell_0.5_μm_thick_by_direct_absorption_percent": 0.0}, "structure": {"cell": {"a": 10.367, "b": 6.792, "c": 8.094, "beta": 98.46}, "sites": [["Cs", "2a", 0, 0, 0], ["Rb", "2a", 0.3332, 0, 0.2796], ["Rb", "2a", 0.6706, 0, 0.6408], ["Rb", "2a", 0.6771, 0, 0.1512], ["Bi", "2a", 0.0343, 0, 0.4884], ["Bi", "2a", 0.3342, 0, 0.827], ["O", "2a", 0.2371, 0, 0.5799], ["O", "4b", 0.0456, 0.2285, 0.3306], ["O", "4b", 0.2411, 0.2283, 0.9192]], "relaxed_in": "r²SCAN", "starting_structure": "a calculated one from the Open Quantum Materials Database"}, "ground_state": {"method": "r²SCAN", "program": "dft", "energy_above_hull_meV_per_atom": 32, "magnetic_order": "none"}, "notes_on_the_results": {"notes": ["Every transition is moved up by 0.74 eV, which makes the least direct gap 4.02 eV, as in HSE06. That is also its band gap, to within 0.02 eV.", "The transition across r²SCAN's least direct gap, at the zone-boundary point k = (0.5, 0.5, −0.5), is weak: its Kane energy 2|p|²/m is 0.23 eV, as a mean over polarisations. The first transition at that point whose mean Kane energy is 1 eV or more lies 2.41 eV higher.", "Some polarisation reaches 1 per μm at 4.02 eV, and at 4.11 eV all of them do, a spread of 0.08 eV. The first polarisation lies at 35° from c and the last at 32° from a, 84° apart.", "Up to 11 eV, the mean ε₂, smoothed by 0.1 eV, has peaks of 3.0 at 5.1 eV, 3.8 at 6.4 eV and 4.4 at 7.8 eV.", "Spin–orbit coupling, which is left out, narrows the least direct gap by 0.10 eV, and may move the onsets by as much.", "The onsets share the error of HSE06's gap. In our tests on crystals other than halides to which it gave 4 to 6 eV, HSE06 missed 14 measured band gaps by 0.4 eV on average, nearly always too narrow, and 28 edges of absorption by as much, either way.", "The remaining notes are on the crystal's structure and ground state.", "Without spin–orbit coupling, a wide gap in r²SCAN of an oxide of Bi is typically within about 10% of the measured edge of absorption."]}, "run_times": {"this_property": ["HSE06 single point with band energies (11 atoms, 18 k-points, bands at 5 k-points): 12 s on 16 vCPUs (Intel Xeon).", "r²SCAN single point with independent-particle optics (11 atoms, 72 k-points, 36-point k-mesh for the optics, 100 bands, k·p interpolation between the k-points): 59 s on 4 vCPUs (Intel Xeon).", "r²SCAN single point with independent-particle optics (11 atoms, 72 k-points, 1 k-point for the optics, 23 empty bands): 48 s on 4 vCPUs (Intel Xeon).", "Together these used 10 vCPU-minutes."]}}